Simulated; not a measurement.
{"formula": "Na5Nd4Si4O16F", "space_group": "I-4", "property": "point defect", "of": {"defect": "Er on Na's site", "site": ["Na", "8g", 0.0887, 0.3944, 0.4849]}, "method": {"name": "DD-RSH-CAM supercell at one k-point, with the atoms held where r²SCAN left them after a search in PBEsol, and corrected for its size, with the 4f electrons of Er held in the core, as many as Er³⁺ has", "program": "VASP 6.6.1, with our DFT code for the band gap and the permittivities, and pydefect 0.10.1 for the correction", "known_error": "This sort of defect wasn't checked systematically, but donors' levels deeper than 0.1 eV were 0.4 eV from measured ones on average, and anion vacancies' 0.2 eV; any level at which the 4f shell of Er gains or loses an electron is missing, and so is any charge that needs one."}, "notes": ["The remaining notes are on the crystal's structure and ground state.", "Nd is calculated as trivalent, with its 4f electrons held in the core, so their moment and levels are left out. Its PAW file is pslibrary's, regenerated with an added f projector that was set by agreement with VASP.", "The gap in r²SCAN is usually too narrow, but the 4f levels that are left out, above all Pr's and Tb's, can really lie inside a wide gap, and make the real one narrower still."], "caution": "Some of these results are doubtful; see the notes after them.", "values": {"stable_charges": null, "transition_levels": null}, "structure": {"cell": {"a": 11.922, "c": 5.483}, "sites": [["Na", "2a", 0, 0, 0], ["Na", "8g", 0.0887, 0.3944, 0.4849], ["Nd", "8g", 0.1171, 0.8159, 0.4788], ["Si", "8g", 0.1016, 0.2476, 0.9905], ["O", "8g", 0.0362, 0.2155, 0.7396], ["O", "8g", 0.0464, 0.184, 0.2231], ["O", "8g", 0.106, 0.3835, 0.0293], ["O", "8g", 0.2021, 0.7697, 0.0532], ["F", "2b", 0, 0, 0.5]], "relaxed_in": "r²SCAN", "starting_structure": "a calculated one from the Materials Project"}, "ground_state": {"method": "r²SCAN", "program": "our DFT code", "energy_above_hull_meV_per_atom": 0, "magnetic_order_without_4f_moments": "none"}, "notes_on_the_results": {"notes": ["Charges from +2 to 0 were calculated, in a supercell of 90 atoms whose images lie 11.8 Å apart. There, at one mean-value k-point, away from Γ, VASP relaxed 14 defect structures with PBEsol, and then, with r²SCAN, the best at each charge that the defect held. A relaxation stops, often at its first step in the second functional, once it is predicted to gain under 4 meV more in the first or 8 meV in the second, and that gain is counted. One that runs out of steps may have up to 50 meV left. The size correction (after Kumagai and Oba) uses a static permittivity of 10.3 to 16.3 by axis. Of two sites it is on the one that is lowest at a charge of +2, by 0.08 eV in PBEsol. Its other charges were started only there, and on another site its levels may differ.", "VASP then ran DD-RSH-CAM on four of the defect's structures and on the perfect cell, with the atoms held. Those are the states that were stable in r²SCAN or might become so, and the hybrid hasn't tested any other charge. The valence-band top is the perfect cell's highest level, moved by r²SCAN's step from its k-point to the true top, and the gap of 8.4 eV is DD-RSH-CAM's by our DFT code. The 4f electrons of Nd are held in the core, so any band edge, level or trapping that they would bring is left out. DD-RSH-CAM's share of exact exchange falls from 100% at short range to 33% at long range, which is the inverse of the crystal's electronic permittivity, and is half way between at 0.4 Å.", "Its levels in DD-RSH-CAM aren't settled, since not every run finished soundly.", "Counting from the valence-band top, the study from r²SCAN's energies, in HSE06's gap of 6.3 eV, has (+2/+1) at 5.05 eV; (+1/0) unsettled at 6.04 eV. That puts (+2/+1) 1.28 eV below HSE06's conduction-band bottom. That study's energy at a charge of +1 isn't plain r²SCAN's, whose self-interaction tends to spread a carrier. The trapped electron's energy is taken from its orbital, as calculated in the same structure without that carrier. Not all of that study's levels are settled.", "These further numbers aren't settled. By DD-RSH-CAM's own states, at +2 and +1, (+2/+1) lies 1.17 eV below the conduction-band bottom."]}, "run_times": {"this_property": ["Our DFT code, r²SCAN DFPT permittivity and Born charges with their ground state (30 atoms, 24 k-points): 2.1 min on 16 vCPUs (AMD EPYC).", "Our DFT code, RPA@r²SCAN dielectric matrix at one q-point with its ground state (30 atoms, 3 k-points, 1,626 empty bands, 150 eV screening cutoff): 94 s on 16 vCPUs (AMD EPYC).", "Our DFT code, DD-RSH-CAM single point (30 atoms, 24 k-points): 76 s on 16 vCPUs (AMD EPYC).", "Our DFT code, DD-RSH-CAM's screened stand-in single point with band energies (30 atoms, 24 k-points, bands at 1 k-point): 3.0 min on 16 vCPUs (AMD EPYC).", "Our DFT code, r²SCAN single point (30 atoms, 24 k-points): 17 s on 4 vCPUs (AMD EPYC).", "Our DFT code, HSE06 single point with band energies (30 atoms, 24 k-points, bands at 1 k-point): 2.0 min on 16 vCPUs (AMD EPYC).", "Our DFT code, r²SCAN single point with band energies (30 atoms, 81 k-points, bands at 4 k-points): 13 s on 16 vCPUs (AMD EPYC).", "Our DFT code, r²SCAN DFPT Γ-point phonons, permittivity and Born charges with their ground state (30 atoms, 24 k-points): 16 min on 16 vCPUs (AMD EPYC).", "pydefect, finite-size charge corrections, 20 runs: 2 to 4 s each on 4 vCPUs (AMD EPYC), summing to 46 s.", "Its runs, timed or not, include those on the perfect crystal, and the semilocal search for the defect's structures."]}}